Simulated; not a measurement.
{"formula": "La4Bi2O9", "space_group": "P1", "property": "point defect", "of": {"defect": "La vacancy", "site": ["La", "1a", 0.0465, 0.6783, 0.3611]}, "method": {"name": "HSE06 supercell at one k-point, with the atoms held where r²SCAN left them after a search in PBEsol, and corrected for its size", "program": "VASP 6.6.1, with our DFT code for the band gap and the permittivities, and pydefect 0.10.1 for the correction"}, "notes": ["Only the nearest neighbours are listed, so longer bonds may be left out.", "In such a compound of Bi, HSE06's gap may be too wide as well as too narrow, and the levels' depths err with it.", "The remaining notes are on the crystal's structure and ground state.", "With spin–orbit coupling a gap in r²SCAN is usually too narrow, so it needn't be nearer the real one than the gap without."], "caution": "Some of these results are doubtful; see the notes after them.", "structure": {"cell": {"a": 5.815, "b": 5.842, "c": 9.325, "alpha": 108.78, "beta": 93.94, "gamma": 92.45}, "sites": [["La", "1a", 0, 0, 0], ["La", "1a", 0.0092, 0.3597, 0.723], ["La", "1a", 0.0465, 0.6783, 0.3611], ["La", "1a", 0.5638, 0.4941, 0.0176], ["Bi", "1a", 0.4609, 0.8434, 0.7441], ["Bi", "1a", 0.6219, 0.0811, 0.3179], ["O", "1a", 0.1668, 0.598, 0.5796], ["O", "1a", 0.2702, 0.1703, 0.8591], ["O", "1a", 0.2928, 0.7077, 0.9003], ["O", "1a", 0.3832, 0.7468, 0.2599], ["O", "1a", 0.7608, 0.6578, 0.844], ["O", "1a", 0.7666, 0.1747, 0.8648], ["O", "1a", 0.8241, 0.8332, 0.1748], ["O", "1a", 0.837, 0.3302, 0.2028], ["O", "1a", 0.8519, 0.0498, 0.4926]], "relaxed_in": "r²SCAN", "starting_structure": "a calculated one from the Materials Project"}, "values": {"host_band_gap_eV": 3.61, "stable_charges": null, "transition_levels": [{"charges": "+2/0", "above_valence_band_eV": null, "below_conduction_band_eV": null}, {"charges": "0/-3", "above_valence_band_eV": 1.6, "below_conduction_band_eV": 2.01}]}, "ground_state": {"method": "r²SCAN", "program": "our DFT code", "energy_above_hull_meV_per_atom": 96, "magnetic_order": "none"}, "notes_on_the_results": {"notes": ["Charges from +3 to −3 were calculated, in a supercell of 60 atoms whose images lie 10.6 Å apart. There, at one mean-value k-point, away from Γ, VASP relaxed 41 defect structures with PBEsol, and then, with r²SCAN, the best at each charge that the defect held. A relaxation stops, often at its first step in the second functional, once it is predicted to gain under 4 meV more in the first or 8 meV in the second, and that gain is counted. One that runs out of steps may have up to 50 meV left. The size correction (after Kumagai and Oba) uses a static permittivity of 11 to 25 by axis. Of three sites it is on the one that is lowest at a charge of −3, by 1.39 and 1.76 eV in PBEsol. Its other charges were started only there, and on another site its levels may differ. Of the four sites that La has, only three were calculated.", "VASP then ran HSE06 on six of the defect's structures and on the perfect cell, with the atoms held. Those are the states that were stable in r²SCAN or might become so, and the hybrid hasn't tested any other charge. The valence-band top is the perfect cell's highest level, moved by r²SCAN's step from its k-point to the true top, and the gap of 3.6 eV is HSE06's by our DFT code. These values leave out spin–orbit coupling, which narrows the ground state's gap by 0.13 eV.", "The study in r²SCAN has these doubts. At a charge of +2, but for the move of the valence-band top to HSE06's, holes are bound hardly more deeply than in the perfect crystal, if at all, and may lie on the host. So that charge isn't counted. A separate search, for the crystal's doping limits, found this defect lower, with a formation energy at the valence-band top of 8.94 eV at a charge of −4, though perhaps on another site. So a stable charge or a level may be missing or wrong here. Whether a charge more positive than 0 is stable isn't known, since that turns on an energy that this method can't give. The hybrid ran only on its structures, so a level beside a charge of +2 isn't settled here either.", "As the Fermi level rises through the gap, the defect's charge seems to go from +2 to 0, then −3. (+2/0) isn't settled: at a charge of +1, a further electron may well be held like the one before it, but this method can't show by how much. Whatever that state's energy, the charges +2 and 0 cross 0.69 eV above the valence-band top and 2.92 eV below the conduction-band bottom. The charge of 0 may not be stable at all, since the state at a charge of +1 may lie lower. (0/−3) lies 1.60 eV above the valence-band top and 2.01 eV below the conduction-band bottom. It takes more than one electron at once (negative U), and there the charge −1 lies 0.04 eV higher and −2 lies 0.35 eV higher.", "Counting from the valence-band top, the study from r²SCAN's energies, in the same gap, has (+2/0) unsettled at 0.60 eV; (0/−1) at 1.45 eV; (−1/−3) at 1.45 eV. Not all of that study's levels are settled.", "At a charge of −3, one O atom nearby moves 3.5 Å away from the site, and then has 3 La at 2.40 to 2.61 Å and 1 Bi at 2.40 Å. At a charge of 0, with one unpaired electron and 97% of the atoms' spin on two O, one O atom nearby moves 3.5 Å, into the empty site, and then has 1 O at 1.36 Å, while one other O atom moves 2.9 Å away from the site. At a charge of +2, with one unpaired electron and 97% of the atoms' spin on two O, one O atom nearby moves 3.5 Å, into the empty site, and then has 1 O at 1.35 Å, while one other O atom moves 3.1 Å away from the site.", "At a charge of 0, HSE06 leaves a force of 1.7 eV/Å, net of any in the perfect cell, on an atom, so that state might gain up to some tenths of an eV by relaxing.", "At a charge of +3, +1 and −1 at least one starting structure didn't settle, or rearranged the whole cell, and is left out. At a charge of −1 or above, the vacancy's holes can bond the anions around it in many ways. So further starting structures brought those anions together, or moved one towards the empty site. The most promising new structures, if any, were also relaxed in r²SCAN, and count where it finds them clearly lower. A still lower one isn't ruled out. Much of the conduction-band bottom lies on La, whose 4f levels r²SCAN misplaces, so the defect's levels are less sure than usual.", "The remaining notes are on the crystal's structure and ground state.", "The crystal's relaxation moved far from the starting structure.", "Without spin–orbit coupling, a wide gap in r²SCAN of an oxide of Bi is typically within about 10% of the measured edge of absorption."], "on_the_method": {"known_error": "This sort of defect wasn't checked systematically, but donors' levels deeper than 0.1 eV were 0.3 eV from measured ones on average, and anion vacancies' 0.5 eV."}}, "run_times": {"this_property": ["Our DFT code, r²SCAN single point (15 atoms, 36 k-points): 20 s on 4 vCPUs (Intel Xeon 6975P-C).", "Our DFT code, HSE06 single point with band energies (15 atoms, 36 k-points, bands at 3 k-points): 2.9 min on 16 vCPUs (AMD EPYC).", "Our DFT code, r²SCAN single point with band energies (15 atoms, 75 k-points, bands at 4 k-points): 68 s on 4 vCPUs (Intel Xeon Platinum 8124M).", "Our DFT code, r²SCAN DFPT Γ-point phonons, permittivity and Born charges with their ground state (15 atoms, 36 k-points, further k-points of its own for the field's response): 65 s on 16 vCPUs (AMD EPYC).", "pydefect, finite-size charge corrections, 60 runs: 1 to 5 s each on 4 vCPUs, summing to 2.9 min.", "Its runs, timed or not, include those on the perfect crystal, and the semilocal search for the defect's structures."]}}